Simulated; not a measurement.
{"formula": "Y3ScIn", "space_group": "Cmcm", "property": "electric field gradients and quadrupole couplings", "method": {"name": "r²SCAN", "program": "dft", "known_error": "In our tests on 74 crystals, none a known magnet or with a U, 83 quadrupole couplings lay typically 10% from the measured ones, but small ones can be far off, and in four salts with nearly degenerate d orbitals Fe's Mössbauer splittings were mostly 1.6 to 3 times too large."}, "notes": ["The gradients are for atoms at rest. Vzz is the tensor's principal value of largest size. A coupling is the size of eQVzz/h, for the isotope's tabulated quadrupole moment Q (Stone, IAEA, INDC(NDS)-0833, 2021). A site's number counts its element's sites in the structure's order.", "Spin–orbit coupling is left out, which can move the gradients at and beside In. In our tests it moved some heavy elements' by next to nothing, and Bi's in Bi₂Se₃ by over half.", "The gradients are those of the magnetic state, whose order, uneven filling of the orbitals or slight distortion can give a site a gradient or an asymmetry that the structure's symmetry forbids. Where it makes a site's atoms differ, the largest is given. An NQR line leaves out the hyperfine field of that order, which would split it.", "The remaining notes are on the crystal's structure and ground state.", "r²SCAN can give a metal moments that are too large, or that the real one lacks, and can choose the wrong order."], "caution": "Some of these results are doubtful; see the notes after them.", "structure": {"cell": {"a": 4.845, "b": 24.248, "c": 4.858}, "sites": [["Y", "4c", 0, 0.055, 0.25], ["Y", "4c", 0, 0.2502, 0.25], ["Y", "4c", 0, 0.4415, 0.25], ["Sc", "4c", 0, 0.8471, 0.25], ["In", "4c", 0, 0.6539, 0.25]], "relaxed_in": "r²SCAN", "starting_structure": "a calculated one from the Alexandria database"}, "values": {"sites": {"Y1": {"Vzz_1e21_V_per_m2": -1.79, "asymmetry": 0.04}, "Y2": {"Vzz_1e21_V_per_m2": 0.31, "asymmetry": 0.54}, "Y3": {"Vzz_1e21_V_per_m2": -2.89, "asymmetry": 0.15}, "Sc": {"Vzz_1e21_V_per_m2": -1.94, "asymmetry": 0.06, "isotope": "45Sc", "quadrupole_coupling_size_MHz": 10.3, "highest_NQR_line_MHz": 2.21}, "In": {"Vzz_1e21_V_per_m2": 2.52, "asymmetry": 0.46, "Vzz_axis": "along b", "isotope": "115In", "quadrupole_coupling_size_MHz": 47.1, "highest_NQR_line_MHz": 7.71}}}, "ground_state": {"method": "r²SCAN", "program": "dft", "energy_above_hull_meV_per_atom": 75, "magnetic_order": "antiferromagnetic"}, "notes_on_the_results": {"notes": ["By Löwdin's projections, In's p orbital along the axis of Vzz holds 0.90 electrons, and the two across it 0.96 each on average. These counts move charge from anions to cations, so they compare only between sites with like neighbours, and to about 0.03 electron. In our tests an imbalance of under 0.2 electron followed the gradient poorly.", "At Y1, Y2, Y3 and Sc, a coarser mesh of k-points may change the gradient by up to a quarter, or by 0.04 × 10²¹ V/m² where it is small."]}, "run_times": {"this_property": ["r²SCAN single point with electric field gradients, 2 runs (20 atoms, spin-polarised): 77 s (180 k-points) and 2.1 min (320 k-points) on 16 vCPUs (AMD EPYC).", "r²SCAN single point (20 atoms, 140 k-points, spin-polarised): 96 s on 16 vCPUs (AMD EPYC).", "Together these used 80 vCPU-minutes."]}}